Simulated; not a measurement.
{"formula": "Sr3ZnGe2", "space_group": "Pnma", "property": "orbital make-up of the electronic states", "method": {"name": "r²SCAN, with Löwdin's projections of the states", "program": "our DFT code", "known_error": "In our tests on 61 crystals, our DFT code and VASP agreed within 0.05 eV on a centre and 1 point on a share nine times in ten, but another choice of orbitals often changes a share by 10 to 60% of itself, and typically moves a centre by 0.1 eV, or by 0.3 for an early metal's d and 0.7 for a metal's p."}, "notes": ["Our DFT code projects the states on free atoms' orbitals, made orthogonal by Löwdin's method, and our own script averages over energy, so counts and shares are approximate.", "A shell's centre is the mean energy of the middle 80% of its filled states, over all its element's atoms, and its marks are the means around their 10% and 90% points. Its count includes its share of the bonds, so a formally empty shell has one too.", "In our tests against measurement (in arXiv:1505.05245 and arXiv:2007.11150), r²SCAN put the d states of Zn and Cd 1.6 to 3.2 eV too high.", "Energies are from the Fermi level, and states are counted down to −17 eV. A shell may have gaps between its marks, so its centre is a mean and needn't be a level. Weight in a distant band can pull a mark far out, and the centre too.", "Densities of states are of both spins, and are converged to about 5%, except beside narrow peaks and in dips. Those at the Fermi level are averaged over about 0.1 eV, so beside a steep edge they take in its tail.", "The rest of the states lies in shells that aren't named, such as most elements' outer s, or in no orbital, as between the atoms. Most metals' empty p shells aren't projected on, so their neighbours' counts and shares take in part of that weight.", "The empty d shell of Sr is projected on for the shares, and not for the counts.", "The d shell of Sr is wide enough to take in part of the neighbours' states, so its weight at the Fermi level can be too high."], "values": {"filled_shells": {"Zn 3d": {"electrons_per_atom": 10.0, "centre_eV": -7.56, "lower_mark_eV": -8.0, "upper_mark_eV": -7.2}, "Ge 4s": {"electrons_per_atom": 1.7, "centre_eV": -7.95, "lower_mark_eV": -8.8, "upper_mark_eV": -5.1}, "Ge 4p": {"electrons_per_atom": 4.3, "centre_eV": -1.51, "lower_mark_eV": -3.5, "upper_mark_eV": -0.6}}, "states_at_the_fermi_level_per_eV_per_atom": 0.32, "mean_states_per_eV_per_atom_in_ranges_from_the_fermi_level": {"−1.5 to 0 eV": 0.66, "−0.3 to 0 eV": 0.21, "0 to 0.3 eV": 0.52, "0 to 1.5 eV": 0.55}, "shares_at_the_fermi_level_percent": {"Sr 4d": 55, "Ge 4p": 26, "Ge 4s": 1, "the rest": 19}, "states_at_the_fermi_level_per_eV_per_atom_of_its_element": {"Sr 4d": 0.35, "Zn 3d": 0.006, "Ge 4s": 0.007, "Ge 4p": 0.25}}, "structure": {"cell": {"a": 12.473, "b": 4.503, "c": 12.757}, "sites": [["Sr", "4c", 0.062, 0.25, 0.1202], ["Sr", "4c", 0.1988, 0.25, 0.8122], ["Sr", "4c", 0.3756, 0.25, 0.0596], ["Zn", "4c", 0.1306, 0.25, 0.3709], ["Ge", "4c", 0.304, 0.25, 0.485], ["Ge", "4c", 0.4648, 0.25, 0.8169]], "relaxed_in": "r²SCAN", "starting_structure": "a calculated one from the Alexandria database"}, "ground_state": {"method": "r²SCAN", "program": "our DFT code", "energy_above_hull_meV_per_atom": 47, "magnetic_order": "none"}, "notes_on_the_results": {"notes": ["Within 1.5 eV of the Fermi level the density of states, per eV and atom and averaged over about 0.1 eV, is highest (1.10) at −0.75 eV. It stays above half of that from −1.58 to −0.58 eV, which reaches beyond those 1.5 eV. Within 1.5 eV of the Fermi level it is lowest (0.20) at −0.15 eV."]}, "run_times": {"this_property": ["Our DFT code, r²SCAN single point with density of states, 2 runs (24 atoms, 72 k-points, 540-point k-mesh for the density of states): 3.9 to 4.5 min each on 16 vCPUs (AMD EPYC).", "Of these, the runs added for the analysis of the shells (methods run: r²SCAN) used 71 vCPU-minutes.", "Of these, the runs added for the analysis of the Fermi level (methods run: r²SCAN) used 62 vCPU-minutes.", "A calculation may also rest on runs that weren't added for it."]}}